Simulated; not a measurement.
{"formula": "SrAg2Al5", "space_group": "Immm", "property": "surface energy and work function", "of": {"face": "(0 1 1)", "termination": "half a plane of Sr, with Al at 1.04 Å beneath it as cut"}, "method": {"name": "r²SCAN on a slab", "program": "dft", "known_error": "In our r²SCAN tests, work functions were 0.2 eV too low on average and up to 0.7 (37 faces of 16 crystals), and five elements' mean surface energies within 21% of measurement; compounds' are untested."}, "notes": ["The surface stress is rough: in our test on one face of a metal, it went from 0.8 to 1.9 N/m with the mesh and the thickness.", "The cut leaves half of one plane on each side, and a face that ends in a whole plane can have very different values.", "The cut breaks 19.0 Sr–Al (3.47 to 3.75 Å), 7.6 Ag–Al (2.61 Å), 7.6 Al–Al (3.17 Å) and 7.6 Sr–Ag (3.28 Å) bonds per nm², for the two new faces together.", "The slab is bare and stoichiometric. A learned potential (PET-OMat) chose its cut and starting positions, from which r²SCAN relaxed it. A reconstruction may have been missed, and no other thickness was tried."], "structure": {"cell": {"a": 4.171, "b": 7.497, "c": 10.139}, "sites": [["Sr", "2a", 0, 0, 0], ["Ag", "4j", 0.5, 0, 0.2499], ["Al", "2d", 0.5, 0, 0.5], ["Al", "8l", 0, 0.1839, 0.3573]], "relaxed_in": "r²SCAN", "starting_structure": "a calculated one from the Open Quantum Materials Database", "slab": {"atoms": 48, "thickness_A": 18.1, "surface_cell": {"a": 6.64, "b": 8.34, "gamma": 108.3}}}, "values": {"surface_energy_J_per_m2": 1.03, "work_function_eV": 2.95, "tensile_surface_stress_averaged_over_directions_N_per_m": 1.1, "outer_atoms_move_out_from_slab_middle_A": {"Sr": -0.21}}, "ground_state": {"method": "r²SCAN", "program": "dft", "energy_above_hull_meV_per_atom": 18, "magnetic_order": "none"}, "notes_on_the_results": {"notes": ["Another cut of this face gives 1.08 J/m², as the mean of its two sides."]}, "run_times": {"this_property": ["The learned potential PET-OMat, first guess at the structure, which DFT may not use (8 atoms): 5 s on 4 vCPUs (AMD EPYC).", "The learned potential PET-OMat, screening and relaxations of candidate slabs, 3 runs (at most 112 atoms): from 22 s (1 face) to 4.8 min (14 faces) on 16 vCPUs (AMD EPYC), summing to 5.7 min.", "r²SCAN relaxation in a fixed cell, 4 runs (cell with vacuum): from 19 s (32 atoms, 25 k-points, 5 steps) to 2.2 min (48 atoms, 30 k-points, 4 steps) on 16 vCPUs, summing to 4.5 min.", "r²SCAN single point, 8 runs: from 7 s (8 atoms, 1,536 k-points) to 2.9 min (48 atoms, 63 k-points, cell with vacuum) on 16 vCPUs, summing to 8.3 min.", "Together these used 4.9 vCPU-hours.", "These runs were for 4 cuts of its faces together."]}}